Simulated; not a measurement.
{"formula": "C8H16Au2N8Zn", "space_group": "C2/m", "property": "shifts of the vibrations at Γ with pressure", "method": {"name": "harmonic modes at Γ, from force constants by displacements in r²SCAN+rVV10, in cells with 2% less and more volume, with the shape and atoms relaxed", "program": "The DFT code, with our own scripts for the modes and their slopes", "known_error": "In our tests on 14 insulators without moments, half of 62 measured slopes, all under 10 cm⁻¹ per GPa, were met within 0.4, and nine in ten within 1.1."}, "notes": ["A Grüneisen parameter is −d ln ν/d ln V, and a slope is that times the frequency over the bulk modulus, both at zero pressure and 0 K.", "Under 50 cm⁻¹ neither a Grüneisen parameter nor a slope counts as a value, since a small error in the forces can change them much.", "In our tests, two codes' Grüneisen parameters differed by up to 0.15 for lines above 170 cm⁻¹, and mostly by up to 0.4 for those from 90 to 150, and none under 90 was compared. For a line near 90 cm⁻¹ that pressure softens fast, they were −5.9 and −4.4.", "Polar modes are taken at their transverse frequencies.", "The values leave out spin–orbit coupling.", "The remaining notes are on the crystal's structure and ground state.", "The gap in r²SCAN+rVV10 is typically 20 to 30% too narrow, by our tests.", "With spin–orbit coupling a gap in r²SCAN+rVV10 is usually too narrow, so it needn't be nearer the real one than the gap without."], "caution": "Some of these results are doubtful; see the notes after them.", "values": {"highest_mode_slope_cm-1_per_GPa": 2.6, "highest_mode_gruneisen_parameter": 0.01, "least_gruneisen_parameter_of_modes_from_50_cm-1": -0.21, "modes": [{"frequency_cm-1": 38, "symmetry": "Bu", "allowed_in": "infrared", "gruneisen_parameter": null, "slope_cm-1_per_GPa": null, "kinetic_energy_and_motion": "Au 41%, Zn 29%"}, {"frequency_cm-1": 40, "symmetry": "Au", "allowed_in": "infrared", "gruneisen_parameter": null, "slope_cm-1_per_GPa": null, "kinetic_energy_and_motion": "Au 84%"}, {"frequency_cm-1": 46, "symmetry": "Bg", "allowed_in": "Raman", "gruneisen_parameter": null, "slope_cm-1_per_GPa": null, "kinetic_energy_and_motion": "C 44%, N 43%"}, {"frequency_cm-1": 53, "symmetry": "Bu", "allowed_in": "infrared", "gruneisen_parameter": -0.1, "slope_cm-1_per_GPa": -0.4, "kinetic_energy_and_motion": "Au 33%, Zn 29%, N 21%"}, {"frequency_cm-1": 63, "symmetry": "Bu", "allowed_in": "infrared", "gruneisen_parameter": 0.0, "slope_cm-1_per_GPa": 0.0, "kinetic_energy_and_motion": "Au 57%, Zn 29%"}, {"frequency_cm-1": 64, "symmetry": "Au", "allowed_in": "infrared", "gruneisen_parameter": 1.6, "slope_cm-1_per_GPa": 7.9, "kinetic_energy_and_motion": "Au 34%, Zn 24%, N 22%"}, {"frequency_cm-1": 73, "symmetry": "Bg", "allowed_in": "Raman", "gruneisen_parameter": 2.3, "slope_cm-1_per_GPa": 13.1, "kinetic_energy_and_motion": "C 50%, N 36%"}, {"frequency_cm-1": 75, "symmetry": "Bu", "allowed_in": "infrared", "gruneisen_parameter": 2.5, "slope_cm-1_per_GPa": 14.4, "kinetic_energy_and_motion": "Au 86%"}, {"frequency_cm-1": 83, "symmetry": "Bu", "allowed_in": "infrared", "gruneisen_parameter": 0.8, "slope_cm-1_per_GPa": 5.0, "kinetic_energy_and_motion": "N 29%, Au 27%, C 20%"}, {"frequency_cm-1": 92, "symmetry": "Bg", "allowed_in": "Raman", "gruneisen_parameter": 2.3, "slope_cm-1_per_GPa": 16.1, "kinetic_energy_and_motion": "N 76%, C 24%; shifts CN groups"}, {"frequency_cm-1": 107, "symmetry": "Bu", "allowed_in": "infrared", "gruneisen_parameter": 0.7, "slope_cm-1_per_GPa": 6.2, "kinetic_energy_and_motion": "Zn 35%, N 29%, C 18%"}, {"frequency_cm-1": 115, "symmetry": "Bg", "allowed_in": "Raman", "gruneisen_parameter": 0.3, "slope_cm-1_per_GPa": 3.0, "kinetic_energy_and_motion": "N 58%, C 36%; shifts CN groups"}, {"frequency_cm-1": 115, "symmetry": "Bu", "allowed_in": "infrared", "gruneisen_parameter": 1.9, "slope_cm-1_per_GPa": 16.9, "kinetic_energy_and_motion": "N 61%, C 25%"}, {"frequency_cm-1": 124, "symmetry": "Ag", "allowed_in": "Raman", "gruneisen_parameter": 1.5, "slope_cm-1_per_GPa": 14.9, "kinetic_energy_and_motion": "N 72%, C 25%; shifts CN groups"}, {"frequency_cm-1": 143, "symmetry": "Bu", "allowed_in": "infrared", "gruneisen_parameter": -0.1, "slope_cm-1_per_GPa": -0.9, "kinetic_energy_and_motion": "N 68%, C 17%; shifts CN groups"}, {"frequency_cm-1": 157, "symmetry": "Au", "allowed_in": "infrared", "gruneisen_parameter": 0.2, "slope_cm-1_per_GPa": 2.5, "kinetic_energy_and_motion": "N 72%, C 15%"}, {"frequency_cm-1": 163, "symmetry": "Au", "allowed_in": "infrared", "gruneisen_parameter": 1.6, "slope_cm-1_per_GPa": 20.1, "kinetic_energy_and_motion": "N 64%, H 20%, C 15%"}, {"frequency_cm-1": 173, "symmetry": "Ag", "allowed_in": "Raman", "gruneisen_parameter": 1.41, "slope_cm-1_per_GPa": 18.9, "kinetic_energy_and_motion": "N 56%, H 25%, C 19%; shifts NH₂ groups"}, {"frequency_cm-1": 194, "symmetry": "Bg", "allowed_in": "Raman", "gruneisen_parameter": 0.96, "slope_cm-1_per_GPa": 14.5, "kinetic_energy_and_motion": "N 60%, C 21%, H 20%; shifts NH₂ groups"}, {"frequency_cm-1": 208, "symmetry": "Bg", "allowed_in": "Raman", "gruneisen_parameter": 1.04, "slope_cm-1_per_GPa": 16.9, "kinetic_energy_and_motion": "N 39%, C 36%, H 25%"}, {"frequency_cm-1": 218, "symmetry": "Bu", "allowed_in": "infrared", "gruneisen_parameter": 0.96, "slope_cm-1_per_GPa": 16.2, "kinetic_energy_and_motion": "N 46%, H 27%, C 25%"}, {"frequency_cm-1": 219, "symmetry": "Ag", "allowed_in": "Raman", "gruneisen_parameter": 0.41, "slope_cm-1_per_GPa": 7.0, "kinetic_energy_and_motion": "C 49%, N 34%, H 16%; shifts C₂H₄ groups"}, {"frequency_cm-1": 227, "symmetry": "Bu", "allowed_in": "infrared", "gruneisen_parameter": 1.58, "slope_cm-1_per_GPa": 27.8, "kinetic_energy_and_motion": "N 71%"}, {"frequency_cm-1": 237, "symmetry": "Bg", "allowed_in": "Raman", "gruneisen_parameter": 1.12, "slope_cm-1_per_GPa": 20.5, "kinetic_energy_and_motion": "N 67%, C 17%, H 16%; shifts NH₂ groups"}, {"frequency_cm-1": 258, "symmetry": "Au", "allowed_in": "infrared", "gruneisen_parameter": 0.2, "slope_cm-1_per_GPa": 4.1, "kinetic_energy_and_motion": "Zn 55%, C 22%"}, {"frequency_cm-1": 310, "symmetry": "Bg", "allowed_in": "Raman", "gruneisen_parameter": 0.24, "slope_cm-1_per_GPa": 5.7, "kinetic_energy_and_motion": "C 74%, N 24%; turns CN groups"}, {"frequency_cm-1": 310, "symmetry": "Bg", "allowed_in": "Raman", "gruneisen_parameter": -0.05, "slope_cm-1_per_GPa": -1.3, "kinetic_energy_and_motion": "C 69%, N 31%; turns CN groups"}, {"frequency_cm-1": 324, "symmetry": "Ag", "allowed_in": "Raman", "gruneisen_parameter": 0.12, "slope_cm-1_per_GPa": 2.9, "kinetic_energy_and_motion": "C 61%, N 24%, H 15%; turns CN groups"}, {"frequency_cm-1": 329, "symmetry": "Bg", "allowed_in": "Raman", "gruneisen_parameter": 0.32, "slope_cm-1_per_GPa": 8.2, "kinetic_energy_and_motion": "C 63%, N 35%; turns CN groups"}, {"frequency_cm-1": 329, "symmetry": "Bu", "allowed_in": "infrared", "gruneisen_parameter": 0.58, "slope_cm-1_per_GPa": 14.8, "kinetic_energy_and_motion": "N 54%, Zn 22%, H 16%; shifts NH₂ groups"}, {"frequency_cm-1": 332, "symmetry": "Au", "allowed_in": "infrared", "gruneisen_parameter": 0.44, "slope_cm-1_per_GPa": 11.4, "kinetic_energy_and_motion": "H 52%, C 24%, N 20%"}, {"frequency_cm-1": 340, "symmetry": "Ag", "allowed_in": "Raman", "gruneisen_parameter": 0.2, "slope_cm-1_per_GPa": 5.2, "kinetic_energy_and_motion": "H 39%, C 34%, N 27%"}, {"frequency_cm-1": 414, "symmetry": "Bu", "allowed_in": "infrared", "gruneisen_parameter": -0.21, "slope_cm-1_per_GPa": -6.6, "kinetic_energy_and_motion": "C 81%, N 15%; turns CN groups"}, {"frequency_cm-1": 422, "symmetry": "Au", "allowed_in": "infrared", "gruneisen_parameter": 0.18, "slope_cm-1_per_GPa": 6.0, "kinetic_energy_and_motion": "N 48%, C 32%, Au 17%; shifts CN groups"}, {"frequency_cm-1": 427, "symmetry": "Au", "allowed_in": "infrared", "gruneisen_parameter": -0.08, "slope_cm-1_per_GPa": -2.6, "kinetic_energy_and_motion": "C 79%, N 16%; turns CN groups"}, {"frequency_cm-1": 428, "symmetry": "Bu", "allowed_in": "infrared", "gruneisen_parameter": 0.01, "slope_cm-1_per_GPa": 0.2, "kinetic_energy_and_motion": "C 65%, N 26%"}, {"frequency_cm-1": 432, "symmetry": "Bu", "allowed_in": "infrared", "gruneisen_parameter": 0.02, "slope_cm-1_per_GPa": 0.7, "kinetic_energy_and_motion": "C 76%, N 18%; turns CN groups"}, {"frequency_cm-1": 434, "symmetry": "Ag", "allowed_in": "Raman", "gruneisen_parameter": 0.25, "slope_cm-1_per_GPa": 8.3, "kinetic_energy_and_motion": "N 72%, H 17%; shifts NH₂ groups"}, {"frequency_cm-1": 437, "symmetry": "Au", "allowed_in": "infrared", "gruneisen_parameter": 0.34, "slope_cm-1_per_GPa": 11.7, "kinetic_energy_and_motion": "N 66%, H 17%; shifts NH₂ groups"}, {"frequency_cm-1": 441, "symmetry": "Bu", "allowed_in": "infrared", "gruneisen_parameter": 0.04, "slope_cm-1_per_GPa": 1.2, "kinetic_energy_and_motion": "C 66%, N 26%"}, {"frequency_cm-1": 451, "symmetry": "Ag", "allowed_in": "Raman", "gruneisen_parameter": 0.14, "slope_cm-1_per_GPa": 5.1, "kinetic_energy_and_motion": "N 58%, C 41%; shifts CN groups"}, {"frequency_cm-1": 478, "symmetry": "Ag", "allowed_in": "Raman", "gruneisen_parameter": 0.07, "slope_cm-1_per_GPa": 2.5, "kinetic_energy_and_motion": "N 58%, C 38%; shifts CN groups"}, {"frequency_cm-1": 499, "symmetry": "Bg", "allowed_in": "Raman", "gruneisen_parameter": 0.1, "slope_cm-1_per_GPa": 4.0, "kinetic_energy_and_motion": "H 62%, C 25%"}, {"frequency_cm-1": 501, "symmetry": "Bu", "allowed_in": "infrared", "gruneisen_parameter": 0.06, "slope_cm-1_per_GPa": 2.1, "kinetic_energy_and_motion": "H 60%, C 24%"}, {"frequency_cm-1": 570, "symmetry": "Au", "allowed_in": "infrared", "gruneisen_parameter": 0.15, "slope_cm-1_per_GPa": 6.5, "kinetic_energy_and_motion": "H 81%, N 18%; turns NH₂ groups"}, {"frequency_cm-1": 597, "symmetry": "Ag", "allowed_in": "Raman", "gruneisen_parameter": 0.18, "slope_cm-1_per_GPa": 8.3, "kinetic_energy_and_motion": "H 80%, N 20%; turns NH₂ groups"}, {"frequency_cm-1": 622, "symmetry": "Bg", "allowed_in": "Raman", "gruneisen_parameter": 0.08, "slope_cm-1_per_GPa": 3.8, "kinetic_energy_and_motion": "H 68%, N 22%; turns NH₂ groups"}, {"frequency_cm-1": 661, "symmetry": "Bu", "allowed_in": "infrared", "gruneisen_parameter": 0.13, "slope_cm-1_per_GPa": 6.5, "kinetic_energy_and_motion": "H 70%, N 22%; turns NH₂ groups"}, {"frequency_cm-1": 865, "symmetry": "Bg", "allowed_in": "Raman", "gruneisen_parameter": 0.01, "slope_cm-1_per_GPa": 0.8, "kinetic_energy_and_motion": "H 57%, N 22%, C 21%"}, {"frequency_cm-1": 880, "symmetry": "Au", "allowed_in": "infrared", "gruneisen_parameter": 0.03, "slope_cm-1_per_GPa": 1.8, "kinetic_energy_and_motion": "C 50%, H 35%"}, {"frequency_cm-1": 880, "symmetry": "Bu", "allowed_in": "infrared", "gruneisen_parameter": 0.04, "slope_cm-1_per_GPa": 2.5, "kinetic_energy_and_motion": "H 52%, N 24%, C 24%"}, {"frequency_cm-1": 881, "symmetry": "Ag", "allowed_in": "Raman", "gruneisen_parameter": 0.02, "slope_cm-1_per_GPa": 1.2, "kinetic_energy_and_motion": "C 50%, H 35%, N 15%"}, {"frequency_cm-1": 968, "symmetry": "Au", "allowed_in": "infrared", "gruneisen_parameter": 0.01, "slope_cm-1_per_GPa": 0.8, "kinetic_energy_and_motion": "H 78%, C 19%"}, {"frequency_cm-1": 977, "symmetry": "Ag", "allowed_in": "Raman", "gruneisen_parameter": -0.02, "slope_cm-1_per_GPa": -1.9, "kinetic_energy_and_motion": "H 77%, C 22%"}, {"frequency_cm-1": 985, "symmetry": "Au", "allowed_in": "infrared", "gruneisen_parameter": -0.08, "slope_cm-1_per_GPa": -6.1, "kinetic_energy_and_motion": "H 56%, N 26%, C 18%; turns NH₂ groups"}, {"frequency_cm-1": 1023, "symmetry": "Bu", "allowed_in": "infrared", "gruneisen_parameter": -0.02, "slope_cm-1_per_GPa": -1.3, "kinetic_energy_and_motion": "H 60%, C 26%"}, {"frequency_cm-1": 1025, "symmetry": "Bg", "allowed_in": "Raman", "gruneisen_parameter": 0.02, "slope_cm-1_per_GPa": 1.9, "kinetic_energy_and_motion": "H 52%, C 30%, N 18%"}, {"frequency_cm-1": 1032, "symmetry": "Ag", "allowed_in": "Raman", "gruneisen_parameter": 0.05, "slope_cm-1_per_GPa": 3.8, "kinetic_energy_and_motion": "H 40%, N 35%, C 25%"}, {"frequency_cm-1": 1069, "symmetry": "Bg", "allowed_in": "Raman", "gruneisen_parameter": -0.01, "slope_cm-1_per_GPa": -0.5, "kinetic_energy_and_motion": "H 83%"}, {"frequency_cm-1": 1073, "symmetry": "Bu", "allowed_in": "infrared", "gruneisen_parameter": 0.0, "slope_cm-1_per_GPa": -0.4, "kinetic_energy_and_motion": "H 74%"}, {"frequency_cm-1": 1086, "symmetry": "Au", "allowed_in": "infrared", "gruneisen_parameter": -0.01, "slope_cm-1_per_GPa": -1.0, "kinetic_energy_and_motion": "H 53%, C 34%"}, {"frequency_cm-1": 1101, "symmetry": "Ag", "allowed_in": "Raman", "gruneisen_parameter": 0.0, "slope_cm-1_per_GPa": -0.1, "kinetic_energy_and_motion": "H 71%, C 21%"}, {"frequency_cm-1": 1131, "symmetry": "Bg", "allowed_in": "Raman", "gruneisen_parameter": -0.02, "slope_cm-1_per_GPa": -1.5, "kinetic_energy_and_motion": "H 64%, C 18%, N 17%; turns NH₂ groups"}, {"frequency_cm-1": 1136, "symmetry": "Bu", "allowed_in": "infrared", "gruneisen_parameter": -0.05, "slope_cm-1_per_GPa": -4.3, "kinetic_energy_and_motion": "H 69%, C 15%, N 15%; turns NH₂ groups"}, {"frequency_cm-1": 1287, "symmetry": "Au", "allowed_in": "infrared", "gruneisen_parameter": -0.03, "slope_cm-1_per_GPa": -2.8, "kinetic_energy_and_motion": "H 68%, C 27%"}, {"frequency_cm-1": 1292, "symmetry": "Ag", "allowed_in": "Raman", "gruneisen_parameter": -0.04, "slope_cm-1_per_GPa": -4.4, "kinetic_energy_and_motion": "H 85%; bends C₂H₄ groups"}, {"frequency_cm-1": 1294, "symmetry": "Au", "allowed_in": "infrared", "gruneisen_parameter": -0.02, "slope_cm-1_per_GPa": -2.3, "kinetic_energy_and_motion": "H 84%; bends C₂H₄ groups"}, {"frequency_cm-1": 1302, "symmetry": "Ag", "allowed_in": "Raman", "gruneisen_parameter": -0.04, "slope_cm-1_per_GPa": -3.6, "kinetic_energy_and_motion": "H 66%, C 29%"}, {"frequency_cm-1": 1338, "symmetry": "Bg", "allowed_in": "Raman", "gruneisen_parameter": -0.03, "slope_cm-1_per_GPa": -3.6, "kinetic_energy_and_motion": "H 81%"}, {"frequency_cm-1": 1343, "symmetry": "Bu", "allowed_in": "infrared", "gruneisen_parameter": -0.02, "slope_cm-1_per_GPa": -1.9, "kinetic_energy_and_motion": "H 81%"}, {"frequency_cm-1": 1380, "symmetry": "Bg", "allowed_in": "Raman", "gruneisen_parameter": -0.02, "slope_cm-1_per_GPa": -1.9, "kinetic_energy_and_motion": "H 75%, C 20%; bends C₂H₄ groups"}, {"frequency_cm-1": 1386, "symmetry": "Bu", "allowed_in": "infrared", "gruneisen_parameter": -0.01, "slope_cm-1_per_GPa": -1.1, "kinetic_energy_and_motion": "H 75%, C 21%; bends C₂H₄ groups"}, {"frequency_cm-1": 1407, "symmetry": "Au", "allowed_in": "infrared", "gruneisen_parameter": -0.01, "slope_cm-1_per_GPa": -0.7, "kinetic_energy_and_motion": "H 67%, C 30%"}, {"frequency_cm-1": 1408, "symmetry": "Ag", "allowed_in": "Raman", "gruneisen_parameter": -0.02, "slope_cm-1_per_GPa": -2.4, "kinetic_energy_and_motion": "H 67%, C 29%"}, {"frequency_cm-1": 1479, "symmetry": "Bg", "allowed_in": "Raman", "gruneisen_parameter": -0.01, "slope_cm-1_per_GPa": -0.8, "kinetic_energy_and_motion": "H 93%; bends C₂H₄ groups"}, {"frequency_cm-1": 1481, "symmetry": "Bu", "allowed_in": "infrared", "gruneisen_parameter": 0.0, "slope_cm-1_per_GPa": 0.5, "kinetic_energy_and_motion": "H 93%; bends C₂H₄ groups"}, {"frequency_cm-1": 1483, "symmetry": "Ag", "allowed_in": "Raman", "gruneisen_parameter": -0.01, "slope_cm-1_per_GPa": -0.6, "kinetic_energy_and_motion": "H 93%; bends C₂H₄ groups"}, {"frequency_cm-1": 1484, "symmetry": "Au", "allowed_in": "infrared", "gruneisen_parameter": 0.01, "slope_cm-1_per_GPa": 1.3, "kinetic_energy_and_motion": "H 93%; bends C₂H₄ groups"}, {"frequency_cm-1": 1619, "symmetry": "Au", "allowed_in": "infrared", "gruneisen_parameter": -0.05, "slope_cm-1_per_GPa": -5.7, "kinetic_energy_and_motion": "H 92%; bends NH₂ groups"}, {"frequency_cm-1": 1619, "symmetry": "Bg", "allowed_in": "Raman", "gruneisen_parameter": -0.05, "slope_cm-1_per_GPa": -5.8, "kinetic_energy_and_motion": "H 93%; bends NH₂ groups"}, {"frequency_cm-1": 1624, "symmetry": "Bu", "allowed_in": "infrared", "gruneisen_parameter": -0.05, "slope_cm-1_per_GPa": -5.7, "kinetic_energy_and_motion": "H 93%; bends NH₂ groups"}, {"frequency_cm-1": 1627, "symmetry": "Ag", "allowed_in": "Raman", "gruneisen_parameter": -0.03, "slope_cm-1_per_GPa": -3.8, "kinetic_energy_and_motion": "H 92%; bends NH₂ groups"}, {"frequency_cm-1": 2187, "symmetry": "Bu", "allowed_in": "infrared", "gruneisen_parameter": 0.01, "slope_cm-1_per_GPa": 2.0, "kinetic_energy_and_motion": "C 56%, N 44%; stretches C–N"}, {"frequency_cm-1": 2192, "symmetry": "Au", "allowed_in": "infrared", "gruneisen_parameter": 0.04, "slope_cm-1_per_GPa": 7.2, "kinetic_energy_and_motion": "C 56%, N 44%; stretches C–N"}, {"frequency_cm-1": 2208, "symmetry": "Ag", "allowed_in": "Raman", "gruneisen_parameter": 0.01, "slope_cm-1_per_GPa": 2.2, "kinetic_energy_and_motion": "C 57%, N 43%; stretches C–N"}, {"frequency_cm-1": 2212, "symmetry": "Ag", "allowed_in": "Raman", "gruneisen_parameter": 0.03, "slope_cm-1_per_GPa": 5.8, "kinetic_energy_and_motion": "C 58%, N 42%; stretches C–N"}, {"frequency_cm-1": 3031, "symmetry": "Bg", "allowed_in": "Raman", "gruneisen_parameter": 0.02, "slope_cm-1_per_GPa": 4.3, "kinetic_energy_and_motion": "H 94%; stretches C–H symmetrically"}, {"frequency_cm-1": 3032, "symmetry": "Bu", "allowed_in": "infrared", "gruneisen_parameter": 0.02, "slope_cm-1_per_GPa": 4.1, "kinetic_energy_and_motion": "H 94%; stretches C–H symmetrically"}, {"frequency_cm-1": 3036, "symmetry": "Ag", "allowed_in": "Raman", "gruneisen_parameter": 0.02, "slope_cm-1_per_GPa": 5.2, "kinetic_energy_and_motion": "H 95%; stretches C–H symmetrically"}, {"frequency_cm-1": 3037, "symmetry": "Au", "allowed_in": "infrared", "gruneisen_parameter": 0.02, "slope_cm-1_per_GPa": 4.7, "kinetic_energy_and_motion": "H 95%; stretches C–H symmetrically"}, {"frequency_cm-1": 3083, "symmetry": "Au", "allowed_in": "infrared", "gruneisen_parameter": 0.03, "slope_cm-1_per_GPa": 7.4, "kinetic_energy_and_motion": "H 91%; stretches C–H antisymmetrically"}, {"frequency_cm-1": 3085, "symmetry": "Ag", "allowed_in": "Raman", "gruneisen_parameter": 0.03, "slope_cm-1_per_GPa": 6.8, "kinetic_energy_and_motion": "H 91%; stretches C–H antisymmetrically"}, {"frequency_cm-1": 3098, "symmetry": "Bu", "allowed_in": "infrared", "gruneisen_parameter": 0.03, "slope_cm-1_per_GPa": 7.7, "kinetic_energy_and_motion": "H 91%; stretches C–H antisymmetrically"}, {"frequency_cm-1": 3100, "symmetry": "Bg", "allowed_in": "Raman", "gruneisen_parameter": 0.03, "slope_cm-1_per_GPa": 7.1, "kinetic_energy_and_motion": "H 91%; stretches C–H antisymmetrically"}, {"frequency_cm-1": 3421, "symmetry": "Bg", "allowed_in": "Raman", "gruneisen_parameter": -0.01, "slope_cm-1_per_GPa": -3.1, "kinetic_energy_and_motion": "H 95%; stretches N–H symmetrically"}, {"frequency_cm-1": 3422, "symmetry": "Bu", "allowed_in": "infrared", "gruneisen_parameter": -0.01, "slope_cm-1_per_GPa": -3.2, "kinetic_energy_and_motion": "H 95%; stretches N–H symmetrically"}, {"frequency_cm-1": 3426, "symmetry": "Au", "allowed_in": "infrared", "gruneisen_parameter": -0.01, "slope_cm-1_per_GPa": -2.1, "kinetic_energy_and_motion": "H 95%; stretches N–H symmetrically"}, {"frequency_cm-1": 3430, "symmetry": "Ag", "allowed_in": "Raman", "gruneisen_parameter": -0.01, "slope_cm-1_per_GPa": -1.6, "kinetic_energy_and_motion": "H 95%; stretches N–H symmetrically"}, {"frequency_cm-1": 3511, "symmetry": "Bg", "allowed_in": "Raman", "gruneisen_parameter": 0.01, "slope_cm-1_per_GPa": 2.2, "kinetic_energy_and_motion": "H 92%; stretches N–H antisymmetrically"}, {"frequency_cm-1": 3511, "symmetry": "Bu", "allowed_in": "infrared", "gruneisen_parameter": 0.01, "slope_cm-1_per_GPa": 2.4, "kinetic_energy_and_motion": "H 92%; stretches N–H antisymmetrically"}, {"frequency_cm-1": 3514, "symmetry": "Au", "allowed_in": "infrared", "gruneisen_parameter": 0.01, "slope_cm-1_per_GPa": 2.4, "kinetic_energy_and_motion": "H 92%; stretches N–H antisymmetrically"}, {"frequency_cm-1": 3514, "symmetry": "Ag", "allowed_in": "Raman", "gruneisen_parameter": 0.01, "slope_cm-1_per_GPa": 2.6, "kinetic_energy_and_motion": "H 92%; stretches N–H antisymmetrically"}], "bulk_modulus_GPa": 13, "percent_change_of_axes_for_1_percent_of_volume": {"a": 0.02, "b": 0.23, "c": 0.32}}, "structure": {"cell": {"a": 10.383, "b": 13.021, "c": 6.194, "beta": 121.41}, "sites": [["Zn", "2a", 0, 0, 0], ["Au", "2b", 0, 0.5, 0], ["Au", "2d", 0, 0.5, 0.5], ["C", "4h", 0, 0.3479, 0.5], ["C", "4i", 0.2842, 0, 0.8949], ["C", "8j", 0.0847, 0.2156, 0.0929], ["N", "4h", 0, 0.2587, 0.5], ["N", "4i", 0.1615, 0, 0.8541], ["N", "8j", 0.1234, 0.1226, 0.2502], ["H", "8j", 0.0913, 0.1328, 0.3788], ["H", "8j", 0.119, 0.2859, 0.206], ["H", "8j", 0.1433, 0.2122, -0.0107], ["H", "8j", 0.2368, 0.1114, 0.3484]], "relaxed_in": "r²SCAN+rVV10", "starting_structure": "a measured one from the Crystallography Open Database"}, "ground_state": {"method": "r²SCAN+rVV10", "program": "dft", "energy_above_hull_meV_per_atom": 156, "magnetic_order": "none"}, "notes_on_the_results": {"notes": ["The cell's angles change too, so the axes' changes needn't add up to the volume's. Here their sum is far from it, so a soft shear may set the bulk modulus and the slopes, which are then less sure.", "In its harmonic spectrum, by frozen waves, a mode at Γ or on the zone's boundary is too soft, beside the calculation's noise, to be sure of its frequency or that it's real.", "The remaining notes are on the crystal's structure and ground state.", "Its volume ends 7% smaller than in the measured structure from which it began. The calculation leaves out thermal and zero-point expansion."]}, "run_times": {"this_property": ["r²SCAN+rVV10 relaxation in a fixed cell, 9 runs (35 atoms, 120 k-points): from 11 s (1 step) to 41 s (6 steps) on 16 vCPUs (AMD EPYC), summing to 3.7 min.", "r²SCAN+rVV10 finite-difference Γ-point phonons with their ground state, 3 runs (35 atoms, 45 k-points): 5.6 to 8.3 min each on 16 vCPUs (Intel Xeon), summing to 21 min.", "Together these used 6.5 vCPU-hours."]}}